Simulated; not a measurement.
{"formula": "BaSr2CdO4", "space_group": "Cmcm", "property": "relaxed structure and formation energy", "method": {"name": "r²SCAN", "program": "dft", "known_error": "On oxides and halides in our tests, it missed measured formation enthalpies by 0.07 eV per atom and volumes by 1% on average. Its competing phases and elements may have used any of our builds. Put on one zero, their energies agreed within 0.13 meV per atom in nine of ten, but about one magnetic run in fifty ended in another state."}, "notes": ["A learned potential took the relaxation's first steps, and DFT finished it. No distortion of lower symmetry was looked for, except any that an order of spins or orbitals brings, so the crystal may be unstable against one.", "The hull is built from a list of measured and predicted phases of these elements, in the same method. Most of those were relaxed by a learned potential and then loosely by DFT, which in a few left the potential's cell as it was.", "A label such as O1 counts that element's sites, in the structure's order.", "The formation energy is relative to bcc Ba, fcc Sr (ferromagnetic in r²SCAN, unlike the real metal; the moments lower that metal by about 8 meV per Sr atom), hcp Cd and O₂ molecules.", "Our list of phases has no other structure of this formula, so none was compared.", "The gap in r²SCAN is typically 20 to 30% too narrow, by our tests."], "structure": {"cell": {"a": 3.659, "b": 12.376, "c": 12.606}, "sites": [["Ba", "4c", 0, 0.1165, 0.25], ["Sr", "8f", 0, 0.3712, 0.0405], ["Cd", "4c", 0, 0.851, 0.25], ["O", "4a", 0, 0, 0], ["O", "4c", 0, 0.4507, 0.25], ["O", "8f", 0, 0.2634, 0.6205]], "relaxed_in": "r²SCAN", "before_relaxation": {"source": "a calculated one from the Alexandria database", "space_group": "Cmcm", "cell": {"a": 3.695, "b": 12.52, "c": 12.792}, "sites": [["Ba", "4c", 0, 0.1167, 0.25], ["Sr", "8f", 0, 0.3713, 0.0398], ["Cd", "4c", 0, 0.8506, 0.25], ["O", "4a", 0, 0, 0], ["O", "4c", 0, 0.452, 0.25], ["O", "8f", 0, 0.2635, 0.6197]]}}, "values": {"formation_energy_eV_per_atom": -2.45, "energy_above_hull_meV_per_atom": 65, "cohesive_energy_eV_per_atom": 4.71, "band_gap_eV": 2.69, "gap_is_direct": false, "least_direct_gap_eV": 2.71, "density_g_per_cm3": 5.69, "volume_Å3_per_atom": 17.84, "magnetic_order": "none", "dimensions_of_bonding": 3, "is_polar": false, "nearest_neighbours_Å": {"Cd–O": 2.16, "Sr–O": 2.43, "Ba–O": 2.75}, "neighbours": {"Ba": "8 O (2 at 2.75, 4 at 2.87 and 2 at 3.47 Å) and 3 Cd (1 at 3.29 and 2 at 3.43 Å) [1 more O at 4.14 Å]", "Sr": "6 O at 2.43 to 2.82 Å [SrO₆ octahedron, uneven bonds, angles 82 to 100°]", "Cd": "4 O (2 at 2.16 and 2 at 2.21 Å) [CdO₄ tetrahedron, angles 98 to 112°]", "O1": "4 Sr at 2.48 Å and 2 Ba at 3.47 Å", "O2": "2 Cd at 2.21 Å (112° apart), 2 Ba at 2.75 Å and 2 Sr at 2.82 Å", "O3": "1 Cd at 2.16 Å, 3 Sr (1 at 2.43 and 2 at 2.67 Å) and 2 Ba at 2.87 Å"}, "shortest_distances_of_other_pairs_Å": {"Sr–Cd": 3.22, "Sr–Sr": 3.35, "Ba–Ba": 3.66, "Cd–Cd": 3.66}, "lowest_mixture_of_other_formulas": [{"formula": "SrO", "space_group": "Fm-3m", "share_of_atoms": 0.5, "formation_energy_eV_per_atom": -2.976, "structure_is_from": "the Materials Project"}, {"formula": "BaCdO2", "space_group": "Pnma", "share_of_atoms": 0.5, "formation_energy_eV_per_atom": -2.054, "structure_is_from": "the Materials Project"}], "energy_above_that_mixture_meV_per_atom": 65}, "notes_on_the_results": {"notes": ["Through its 8 O, Ba shares faces with 2 Ba, edges with 10 Sr and 3 Cd, and corners with 2 Ba, 4 Sr and 2 Cd. Through its 6 O, Sr shares edges with 5 Ba, 5 Sr and 2 Cd, and corners with 2 Ba, 3 Sr (Sr–O–Sr 139 to 180°) and 1 Cd. Through its 4 O, Cd shares edges with 3 Ba and 4 Sr, and corners with 2 Ba, 2 Sr and 2 Cd (Cd–O–Cd 112°).", "No moments survive from a start with parallel spins.", "The band gap is indirect, from the zone-boundary point k = (0.5, 0.5, 0) to Γ. The least direct gap lies at Γ. Here k is in the reciprocal axes of the conventional cell."]}, "run_times": {"relaxation_and_ground_state": ["The learned potential PET-MAD, first guess at the structure, which DFT may not use (16 atoms): 15 s on 4 vCPUs (AMD EPYC).", "r²SCAN single point, 2 runs (16 atoms): 35 s (40 k-points, spin-polarised) and 39 s (180 k-points) on 4 vCPUs (Intel Xeon).", "r²SCAN relaxation (16 atoms, 40 k-points, 4 steps): 20 s on 4 vCPUs (Intel Xeon).", "r²SCAN single point with band energies (16 atoms, 40 k-points, bands at 50 k-points): 12 s on 16 vCPUs (Intel Xeon).", "r²SCAN single point with band energies (16 atoms, 40 k-points, bands at 14 k-points): 24 s on 4 vCPUs (Intel Xeon).", "Together these used 12 vCPU-minutes."]}}